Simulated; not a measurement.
{"formula": "Ca2MnO4", "space_group": "Cmce", "property": "magnetic ground state among collinear orders", "method": {"name": "r²SCAN+U (U = 1.7 eV on Mn)", "program": "dft", "known_error": "On oxides and halides with a U in our tests, it told rightly whether a magnet has a net moment or is an antiferromagnet in 158 of 184, missed measured ordered moments by 0.3 μB on average, and gave an order to 10 of 11 that really have none. Its competing phases and elements may have used any of our builds. Put on one zero, their energies agreed within 0.13 meV per atom in nine of ten, but about one magnetic run in fifty ended in another state."}, "notes": ["The moments are spins alone, and a site's is that within a sphere whose radius is about 0.4 of its atom's shortest bond.", "In our tests on oxides, the gap in r²SCAN with a U missed measured ones by 0.5 eV on average, and was about as often too wide as too narrow."], "caution": "Some of these results are doubtful; see the notes after them.", "values": {"magnetic_order": "antiferromagnetic", "kind_of_order_is_decided_in_this_method": true, "net_moment_μB_per_formula_unit": 0.0, "site_moments_μB": {"Mn": [2.49, -2.49]}, "list_of_orders": [{"order": "the ground state's order (spins opposed in all of the Mn–Mn pairs at 3.66 Å, none at 5.18 Å and half at 6.57 Å)", "energy_meV_per_magnetic_atom": -30}, {"order": "spins opposed in half of the Mn–Mn pairs at 3.66 Å, all at 5.18 Å and half at 6.57 Å", "energy_meV_per_magnetic_atom": -18.0}, {"order": "spins opposed in half of the Mn–Mn pairs at 3.66 Å, none at 5.18 Å and half at 6.57 Å", "energy_meV_per_magnetic_atom": -14.6}, {"order": "spins opposed in half of the Mn–Mn pairs at 3.66 Å, half at 5.18 Å and 1/4 at 6.57 Å", "energy_meV_per_magnetic_atom": -13.4}, {"order": "parallel spins", "energy_meV_per_magnetic_atom": 0}]}, "structure": {"cell": {"a": 12.067, "b": 5.169, "c": 5.169}, "sites": [["Ca", "8d", 0.3514, 0, 0], ["Mn", "4a", 0, 0, 0], ["O", "8d", 0.161, 0, 0], ["O", "8f", 0, 0.2053, 0.2947]], "relaxed_in": "r²SCAN+U (U = 1.7 eV on Mn)", "starting_structure": "a calculated one from the Alexandria database"}, "ground_state": {"method": "r²SCAN+U", "program": "dft", "energy_above_hull_meV_per_atom": 0}, "notes_on_the_results": {"notes": ["By their coarse meshes of k-points, the list's energies can be several meV off.", "The crystal's relaxation began in space group Pbca with 28 atoms in the primitive cell, and ended within 0.03 Å of the higher symmetry of space group Cmce.", "Spins are opposed in all of the Mn–Mn pairs at 3.66 Å and in none at 5.17 Å. The spins form alternating (001) layers, 2.6 Å apart. The pairs that O bridges at over 140° are Mn–O–Mn at 3.66 Å (160°), all opposed.", "This is the lowest state found from 15 collinear starts. The list's distances and energies, per Mn, are from rougher runs with fewer k-points, on the structure relaxed from parallel spins. With the two compared states relaxed and with the full k-points, this state lies 34 meV per Mn below parallel spins. The list leaves out further states, from −13.3 up."]}}